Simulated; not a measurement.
{"formula": "Cs2Cu2PuO6", "space_group": "R-3m", "property": "magnetic ground state among collinear orders", "method": {"name": "r²SCAN", "program": "dft", "known_error": "On compounds of Ce, Yb and the actinides in our tests, it told rightly whether a magnet has a net moment or is an antiferromagnet in 29 of 41, and gave moments to 30 of 43 that have no magnetic order."}, "notes": ["The moments are spins alone, and a site's is that within a sphere whose radius is about 0.4 of its atom's shortest bond.", "The values with spin–orbit coupling rest on a further run, with no atom moved and the spins started along c. All the others leave it out. A small change in an actinide's spin doesn't show that the coupling matters little.", "The polarisation is averaged over about 0.1 eV.", "A partly filled 5f shell has several states in r²SCAN, and a calculation can end in one that is up to 0.1 eV per atom above the lowest, with another gap and another ranking of the magnetic orders.", "The moments on plutonium are the spins alone, without the orbital moment, which opposes the spin and is usually as large or larger. The real moments on plutonium, and their order, may be quite different, or they may vanish.", "The fillings of the 5f orbitals in these states weren't compared, so some of the difference between them may not be a coupling of the spins.", "Without a U, r²SCAN can turn an insulating oxide or halide with moments into a metal.", "r²SCAN can give a metal moments that are too large, or that the real one lacks, and can choose the wrong order."], "caution": "Some of these results are doubtful; see the notes after them.", "values": {"magnetic_order": "ferrimagnetic", "kind_of_order_is_decided_in_this_method": false, "net_moment_μB_per_formula_unit": 0.0, "site_moments_μB": {"Cu": -0.43, "Pu": 1.77, "O": -0.2}, "spin_polarisation_at_fermi_level_percent": 100, "whole_band_gap_of_the_insulating_spin_eV": 1.75, "with_spin_orbit": {"sizes_of_spin_moments_μB": {"Cu": 0.41, "Pu": 1.55, "O": 0.17}}, "without_it_on_the_same_k_points": {"sizes_of_spin_moments_μB": {"Cu": 0.43, "Pu": 1.77, "O": 0.2}}, "list_of_orders": [{"order": "the ground state's order (spins opposed in all of the Cu–Pu pairs at 3.67 Å and none of the Cu–Cu pairs at 3.85 Å)", "energy_meV_per_magnetic_atom": -65}, {"order": "spins opposed in all of the Cu–Pu pairs at 3.67 Å and all of the Cu–Cu pairs at 3.85 Å", "energy_meV_per_magnetic_atom": -64}, {"order": "spins opposed in 1/3 of the Cu–Pu pairs at 3.67 Å and all of the Cu–Cu pairs at 3.85 Å (0.2 μB on Cu and 1.3 μB on Pu)", "energy_meV_per_magnetic_atom": -16.4}, {"order": "parallel spins (0.3 μB on Cu and 0.9 μB on Pu)", "energy_meV_per_magnetic_atom": 0}]}, "structure": {"cell": {"a": 6.024, "c": 18.737}, "sites": [["Cs", "6c", 0, 0, 0.2138], ["Cu", "6c", 0, 0, 0.3971], ["Pu", "3a", 0, 0, 0], ["O", "18h", 0.157, 0.843, 0.0652]], "relaxed_in": "r²SCAN", "starting_structure": "a calculated one from the Alexandria database"}, "ground_state": {"method": "r²SCAN", "program": "dft", "energy_above_hull_meV_per_atom": 117}, "notes_on_the_results": {"notes": ["Another order lies about as low in the rougher runs, and the net moment is small, so the kind of order isn't decided.", "By their coarse meshes of k-points, the list's energies can be several meV off.", "The pairs that O bridges at over 140° are Cu–O–Pu at 3.68 Å (142°), all opposed.", "This is the lowest state found from 16 collinear starts. The list's distances and energies, per Pu, are from rougher runs with fewer k-points, on the structure relaxed from parallel spins. With the two compared states relaxed and with the full k-points, this state lies 74 meV per Pu below parallel spins. The list leaves out further states, from −16.2 up.", "It is a half-metal, with its gap in the spin of the negative moments. r²SCAN puts the filled 5f levels of plutonium too high and the empty ones too low, which can close a gap, and then makes its magnetic order and spin polarisation unreliable."]}}